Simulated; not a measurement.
{"material": "amorphous Sc₂Ti₂O₇ on 4H-SiC", "family": "amorphous insulators on GaN and silicon carbide", "design": {"channel": "4H-SiC", "host": "Ti", "guest": "Sc", "share": 0.5, "nitrogen": 0}, "what": "one cell of amorphous Sc₂Ti₂O₇", "formula": "Sc20Ti20O70", "method": "Quenched from the melt with the learned potential PET-MAD, which also gave the vibrations, and relaxed with its cell in r²SCAN (our DFT code). The gap with vibrations is from one snapshot, so its difference from the gap at rest is noisy. A gap is at Γ. It passes over one filled level for every 20 anions, and up to as many empty ones that are spread over fewer than ten atoms. The optical permittivity is from r²SCAN in VASP.", "check_against_measurements": {"summary": "Barriers for holes were compared with 18 photoemission values from three groups, mostly of simple oxides on GaN. A change of insulator within one group's values was 0.63 eV off, against 1.03 eV for predicting no change, but among the metal oxides alone it was hardly better than predicting no change. Barriers for electrons failed the same check (1.6 eV off, no better than no change), and oxynitrides, the interface's own dipole and the other properties are unchecked.", "properties": {"barrier for holes": {"bar": "missed, with an error in a change of 0.63 eV, where 0.5 was allowed and predicting no change gives 1.03", "least_change_taken_as_resolved": "0.65 eV"}}, "failed": {"barrier for electrons": "an error in a change of 1.63 eV, against a bar of 0.50 and 1.60 for predicting no change"}}, "known_limit": "Against 12 measured cases on GaN and SiC, ten of this method's conduction edges were within about 0.8 eV, as often high as low. MgO's was about 3 eV too low, and that of an oxide of Al and Ti 1.5 eV too high. So a change in the barrier for electrons between insulators was no better than predicting none.", "caveats": ["By our own rule, a cell is partly crystallised if its cations' strongest Bragg peak is over half a perfect crystal's. Glassy ones have 0.15 to 0.4 of it, and some lie between.", "The hybrid's gaps of these glasses can miss those of real films by about 2 eV either way. Silica's is 9.9 eV against a measured 8.9 (Afanas'ev and Stesmans, 2000), and MgO's barriers on GaN are 2.3 eV for holes and 0.1 for electrons, against a measured 1.2 and 2.8 (Supardan and colleagues, 2019)."], "quench_ps": 14.1, "partly_crystallised": false, "density_g_cm3": 3.365, "optical_permittivity_zz": 4.156, "gap_ev": {"r2scan": 3.473, "hse06": 4.641, "dielectric_dependent_pbe0": 5.324, "dielectric_dependent_pbe0_with_vibrations": 4.749}, "cations": {"Sc": {"anions_around": 6.0, "median_bond_angstrom": 2.118}, "Ti": {"anions_around": 5.15, "median_bond_angstrom": 1.895}}, "largest_force_left_ev_angstrom": 0.035, "structure_from_learned_potential": {"lattice_angstrom": [[11.406, 0.0, 0.0], [0.0, 11.406, 0.0], [0.0, 0.0, 11.406]], "sites_fractional": [["Sc", 0.6575, 0.7414, 0.7712], ["O", 0.0031, 0.549, 0.8482], ["O", 0.955, 0.581, 0.3176], ["Ti", 0.1032, 0.5789, 0.9883], ["O", 0.9063, 0.0468, 0.9005], ["Ti", 0.8809, 0.0664, 0.5121], ["O", 0.6544, 0.8188, 0.9497], ["O", 0.5022, 0.8393, 0.3604], ["Ti", 0.9969, 0.8194, 0.072], ["O", 0.5466, 0.6901, 0.1702], ["O", 0.8292, 0.4689, 0.5083], ["O", 0.2972, 0.2758, 0.9819], ["O", 0.6589, 0.052, 0.9228], ["Ti", 0.2111, 0.3099, 0.6112], ["O", 0.4454, 0.4235, 0.9224], ["Sc", 0.7304, 0.2995, 0.1874], ["O", 0.3788, 0.058, 0.8614], ["Ti", 0.4253, 0.0319, 0.7072], ["O", 0.3166, 0.736, 0.2457], ["O", 0.9593, 0.6567, 0.0479], ["Ti", 0.9245, 0.1759, 0.99], ["O", 0.132, 0.044, 0.7632], ["O", 0.2188, 0.9974, 0.0403], ["Ti", 0.0073, 0.3816, 0.8307], ["O", 0.1002, 0.5147, 0.1436], ["Sc", 0.5118, 0.0732, 0.2184], ["O", 0.9958, 0.6122, 0.5622], ["Sc", 0.6307, 0.1485, 0.4482], ["O", 0.1257, 0.7253, 0.4073], ["Ti", 0.9455, 0.6445, 0.717], ["O", 0.1579, 0.3083, 0.7783], ["O", 0.5294, 0.9221, 0.7666], ["Ti", 0.7699, 0.9481, 0.9296], ["Sc", 0.3752, 0.9464, 0.4185], ["Ti", 0.2819, 0.4016, 0.8643], ["O", 0.6979, 0.6296, 0.4138], ["Sc", 0.6781, 0.8129, 0.4342], ["Sc", 0.6568, 0.4573, 0.4864], ["O", 0.0997, 0.2104, 0.5543], ["O", 0.5878, 0.4029, 0.1225], ["O", 0.0065, 0.7815, 0.7366], ["O", 0.563, 0.9336, 0.129], ["Sc", 0.6837, 0.9797, 0.6677], ["O", 0.3363, 0.9532, 0.5956], ["O", 0.3893, 0.8306, 0.0286], ["Ti", 0.1977, 0.0143, 0.2218], ["Sc", 0.1678, 0.6596, 0.2477], ["O", 0.3415, 0.3722, 0.1952], ["O", 0.8486, 0.0612, 0.6688], ["O", 0.0808, 0.1945, 0.0084], ["Sc", 0.9752, 0.9536, 0.7514], ["Sc", 0.5122, 0.949, 0.9487], ["O", 0.3551, 0.9757, 0.2321], ["Sc", 0.619, 0.5408, 0.241], ["O", 0.7281, 0.001, 0.4875], ["O", 0.0554, 0.8718, 0.945], ["Sc", 0.8052, 0.0142, 0.2347], ["O", 0.8795, 0.3925, 0.1421], ["O", 0.8922, 0.3084, 0.9103], ["O", 0.335, 0.3405, 0.4873], ["O", 0.8727, 0.7824, 0.4488], ["Ti", 0.9073, 0.541, 0.1675], ["Ti", 0.3558, 0.4297, 0.3554], ["O", 0.6451, 0.5756, 0.8576], ["O", 0.3466, 0.4036, 0.7171], ["O", 0.8384, 0.1547, 0.1207], ["O", 0.8464, 0.8927, 0.078], ["O", 0.8431, 0.2156, 0.4792], ["Ti", 0.4453, 0.8093, 0.2021], ["Sc", 0.1737, 0.3135, 0.1112], ["O", 0.0214, 0.9674, 0.5617], ["O", 0.6737, 0.1401, 0.2739], ["O", 0.577, 0.4328, 0.6622], ["O", 0.1732, 0.716, 0.0578], ["O", 0.7314, 0.8632, 0.2719], ["Ti", 0.3076, 0.6786, 0.7603], ["O", 0.1337, 0.4179, 0.9616], ["Sc", 0.2129, 0.1194, 0.9008], ["Sc", 0.1778, 0.0514, 0.591], ["O", 0.6456, 0.8193, 0.606], ["Sc", 0.0297, 0.8773, 0.4039], ["O", 0.1815, 0.1666, 0.2177], ["Sc", 0.467, 0.2925, 0.6131], ["O", 0.0736, 0.8753, 0.209], ["O", 0.125, 0.4325, 0.5446], ["O", 0.5515, 0.1191, 0.6386], ["O", 0.5738, 0.3035, 0.4801], ["Ti", 0.8647, 0.6231, 0.4449], ["O", 0.4648, 0.6568, 0.7533], ["O", 0.2485, 0.5735, 0.8718], ["Ti", 0.1499, 0.5959, 0.505], ["O", 0.49, 0.5047, 0.368], ["O", 0.4948, 0.1883, 0.0897], ["O", 0.4771, 0.0849, 0.3957], ["O", 0.7947, 0.6532, 0.7013], ["Ti", 0.4515, 0.3347, 0.071], ["O", 0.7651, 0.616, 0.163], ["O", 0.2683, 0.8172, 0.8224], ["Sc", 0.6942, 0.7793, 0.1231], ["O", 0.9405, 0.3755, 0.6947], ["O", 0.9286, 0.0165, 0.3538], ["Sc", 0.9529, 0.3477, 0.5303], ["O", 0.7876, 0.8823, 0.7852], ["O", 0.2446, 0.6498, 0.6167], ["O", 0.7091, 0.4074, 0.316], ["Ti", 0.5283, 0.5071, 0.7971], ["O", 0.2325, 0.5323, 0.3646], ["O", 0.3186, 0.1763, 0.6487], ["Ti", 0.2403, 0.848, 0.9784], ["O", 0.1925, 0.9821, 0.3919]]}, "structure_after_r2scan": {"lattice_angstrom": [[11.388, 0.013, -0.153], [0.013, 11.299, -0.0], [-0.153, -0.0, 11.419]], "sites_fractional": [["Sc", 0.6568, 0.7434, 0.7698], ["O", 0.9819, 0.5517, 0.8803], ["O", 0.9454, 0.5427, 0.3322], ["Ti", 0.1011, 0.5797, 0.994], ["O", 0.9153, 0.0359, 0.9054], ["Ti", 0.8894, 0.0703, 0.5217], ["O", 0.6552, 0.8205, 0.9504], ["O", 0.509, 0.8489, 0.3572], ["Ti", 0.9933, 0.8297, 0.0765], ["O", 0.5453, 0.6939, 0.171], ["O", 0.8152, 0.4709, 0.5228], ["O", 0.2976, 0.2763, 0.9813], ["O", 0.6638, 0.0544, 0.9125], ["Ti", 0.2073, 0.3047, 0.6104], ["O", 0.4423, 0.4262, 0.9204], ["Sc", 0.7265, 0.303, 0.1806], ["O", 0.3812, 0.0583, 0.8611], ["Ti", 0.4281, 0.028, 0.7088], ["O", 0.3149, 0.7538, 0.2539], ["O", 0.9751, 0.6676, 0.0872], ["Ti", 0.9203, 0.1752, 0.9814], ["O", 0.1347, 0.0337, 0.7661], ["O", 0.2139, 0.9966, 0.0364], ["Ti", 0.0082, 0.3828, 0.8407], ["O", 0.1027, 0.503, 0.1462], ["Sc", 0.5176, 0.0767, 0.2213], ["O", 0.9936, 0.6098, 0.5574], ["Sc", 0.6466, 0.1594, 0.4453], ["O", 0.1107, 0.716, 0.388], ["Ti", 0.9405, 0.6209, 0.7189], ["O", 0.1539, 0.3055, 0.778], ["O", 0.5316, 0.9165, 0.7676], ["Ti", 0.7713, 0.9463, 0.9275], ["Sc", 0.3815, 0.9533, 0.4179], ["Ti", 0.2802, 0.4017, 0.8589], ["O", 0.6914, 0.6317, 0.4124], ["Sc", 0.6811, 0.8185, 0.4335], ["Sc", 0.644, 0.4645, 0.4926], ["O", 0.0882, 0.2042, 0.5636], ["O", 0.5847, 0.4103, 0.1202], ["O", 0.0103, 0.758, 0.7387], ["O", 0.5664, 0.9379, 0.1278], ["Sc", 0.6877, 0.9836, 0.6697], ["O", 0.34, 0.9501, 0.5935], ["O", 0.3916, 0.8369, 0.0292], ["Ti", 0.1984, 0.0179, 0.2233], ["Sc", 0.1781, 0.6556, 0.2399], ["O", 0.3431, 0.369, 0.1947], ["O", 0.859, 0.0558, 0.6761], ["O", 0.0753, 0.2037, 0.0001], ["Sc", 0.9828, 0.9337, 0.7562], ["Sc", 0.5143, 0.9526, 0.9491], ["O", 0.3583, 0.987, 0.2313], ["Sc", 0.6188, 0.543, 0.2446], ["O", 0.7342, 0.0065, 0.4938], ["O", 0.0564, 0.8529, 0.9421], ["Sc", 0.8108, 0.0201, 0.2333], ["O", 0.8728, 0.3923, 0.1246], ["O", 0.884, 0.2963, 0.8806], ["O", 0.3317, 0.3347, 0.4851], ["O", 0.8729, 0.7781, 0.4415], ["Ti", 0.9051, 0.5352, 0.1757], ["Ti", 0.3572, 0.4247, 0.3556], ["O", 0.6457, 0.579, 0.8579], ["O", 0.3409, 0.3966, 0.7125], ["O", 0.836, 0.1554, 0.1117], ["O", 0.8436, 0.8955, 0.0804], ["O", 0.8405, 0.221, 0.4923], ["Ti", 0.4455, 0.8156, 0.2012], ["Sc", 0.1737, 0.3176, 0.1113], ["O", 0.0248, 0.9546, 0.5652], ["O", 0.6814, 0.1444, 0.2731], ["O", 0.5697, 0.4356, 0.6632], ["O", 0.1955, 0.7031, 0.0538], ["O", 0.7353, 0.8706, 0.2726], ["Ti", 0.2998, 0.6782, 0.7503], ["O", 0.137, 0.4199, 0.9592], ["Sc", 0.2123, 0.1197, 0.9011], ["Sc", 0.1783, 0.0443, 0.5937], ["O", 0.6474, 0.8231, 0.6047], ["Sc", 0.0285, 0.8769, 0.4034], ["O", 0.1735, 0.1704, 0.2159], ["Sc", 0.4646, 0.2882, 0.6124], ["O", 0.0732, 0.8901, 0.2063], ["O", 0.1228, 0.4258, 0.5309], ["O", 0.5511, 0.1194, 0.6467], ["O", 0.5714, 0.3059, 0.4832], ["Ti", 0.859, 0.6177, 0.4451], ["O", 0.4573, 0.6541, 0.7505], ["O", 0.2376, 0.5704, 0.8534], ["Ti", 0.1417, 0.5916, 0.4944], ["O", 0.49, 0.5044, 0.3694], ["O", 0.5035, 0.1908, 0.0888], ["O", 0.4885, 0.09, 0.3973], ["O", 0.7929, 0.6503, 0.6986], ["Ti", 0.4496, 0.3356, 0.0696], ["O", 0.7666, 0.6185, 0.169], ["O", 0.2697, 0.8168, 0.8199], ["Sc", 0.6929, 0.783, 0.126], ["O", 0.9627, 0.4285, 0.6989], ["O", 0.9296, 0.0218, 0.3612], ["Sc", 0.9482, 0.3601, 0.537], ["O", 0.7907, 0.8762, 0.786], ["O", 0.2399, 0.6527, 0.6024], ["O", 0.7096, 0.405, 0.3151], ["Ti", 0.5268, 0.5091, 0.7991], ["O", 0.2379, 0.5317, 0.3601], ["O", 0.3132, 0.1723, 0.6442], ["Ti", 0.2411, 0.8454, 0.9747], ["O", 0.1954, 0.9831, 0.3915]]}, "run_times": ["r²SCAN and HSE06 on the channel's crystal in our DFT code (8 atoms): 8 s on 16 vCPUs (Intel Xeon).", "melt, quench and vibrations of the glass with PET-MAD, 6 runs (110 atoms): 2,311 to 3,301 s each on 4 vCPUs (AMD EPYC).", "r²SCAN relaxation of the glass in our DFT code, 6 runs (110 atoms): 186 to 826 s each on 16 vCPUs (AMD EPYC, Intel Xeon).", "levels of the glass in our DFT code, once with HSE06 and twice with dielectric-dependent PBE0, 6 runs (110 atoms): 238 to 871 s each on 16 vCPUs (AMD EPYC, Intel Xeon).", "melt and quench of the insulator on the channel with PET-MAD, 10 runs (279 atoms): 849 to 1,661 s each on 16 vCPUs (AMD EPYC, Intel Xeon).", "r²SCAN relaxation of the stack in our DFT code, 10 runs (375 atoms): 186 to 400 s each on 16 vCPUs (AMD EPYC, Intel Xeon)."]}